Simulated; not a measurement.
{"formula": "La2PtAuAl6", "space_group": "P4mm", "property": "electric field gradients and quadrupole couplings", "method": {"name": "r²SCAN", "program": "dft", "known_error": "These runs use's own PAW data, which differ from the ground state's."}, "notes": ["The gradients are for atoms at rest. Vzz is the tensor's principal value of largest size. A coupling is the size of eQVzz/h, for the isotope's tabulated quadrupole moment Q (Stone, IAEA, INDC(NDS)-0833, 2021). A site's number counts its element's sites in the structure's order.", "Spin–orbit coupling is left out, which can move the gradients at and beside Pt and Au. In our tests it moved some heavy elements' by next to nothing, and Bi's in Bi₂Se₃ by over half.", "We haven't compared a gradient at Pt with measurement, so the known error doesn't cover it."], "caution": "Some of these results are doubtful; see the notes after them.", "structure": {"cell": {"a": 4.364, "c": 10.838}, "sites": [["La", "1a", 0, 0, 0], ["La", "1b", 0.5, 0.5, 0.492], ["Pt", "1a", 0, 0, 0.3524], ["Au", "1b", 0.5, 0.5, 0.8563], ["Al", "1a", 0, 0, 0.5797], ["Al", "1b", 0.5, 0.5, 0.0887], ["Al", "2c", 0.5, 0, 0.2406], ["Al", "2c", 0.5, 0, 0.7334]], "relaxed_in": "r²SCAN", "starting_structure": "a guess, made by putting other elements into another crystal's structure, and relaxing or resizing it with learned potentials"}, "values": {"sites": {"La1": {"Vzz_1e21_V_per_m2": 6.19, "asymmetry": 0.0, "isotope": "139La", "quadrupole_coupling_size_MHz": 30.8, "highest_NQR_line_MHz": 6.61}, "La2": {"Vzz_1e21_V_per_m2": 8.44, "asymmetry": 0.0, "isotope": "139La", "quadrupole_coupling_size_MHz": 42.0, "highest_NQR_line_MHz": 9.01}, "Pt": {"Vzz_1e21_V_per_m2": -1.33, "asymmetry": 0.0}, "Au": {"Vzz_1e21_V_per_m2": 1.04, "asymmetry": 0.0, "Vzz_axis": "along c (towards a neighbouring Al)", "isotope": "197Au", "quadrupole_coupling_size_MHz": 13.8, "highest_NQR_line_MHz": 6.9}, "Al1": {"Vzz_1e21_V_per_m2": -1.25, "asymmetry": 0.0, "isotope": "27Al", "quadrupole_coupling_size_MHz": 4.44, "highest_NQR_line_MHz": 1.33}, "Al2": {"Vzz_1e21_V_per_m2": -0.11, "asymmetry": 0.0, "isotope": "27Al", "quadrupole_coupling_size_MHz": 0.404, "highest_NQR_line_MHz": 0.121}, "Al3": {"Vzz_1e21_V_per_m2": 2.85, "asymmetry": 0.03, "isotope": "27Al", "quadrupole_coupling_size_MHz": 10.1, "highest_NQR_line_MHz": 3.03}, "Al4": {"Vzz_1e21_V_per_m2": 2.21, "asymmetry": 0.72, "isotope": "27Al", "quadrupole_coupling_size_MHz": 7.83, "highest_NQR_line_MHz": 2.17}}}, "ground_state": {"method": "r²SCAN", "program": "dft", "energy_above_hull_meV_per_atom": 0, "magnetic_order": "none"}, "notes_on_the_results": {"notes": ["At Au, a coarser mesh of k-points changes the gradient by 7%.", "By Löwdin's projections in the DFT code, Au's d orbitals hold 9.53 electrons, and dxy + dx²−y² − (dxz + dyz)/2 − dz² is 0.00, with z along the axis of Vzz. These counts move charge from anions to cations, so they compare only between sites with like neighbours, and to about 0.03 electron. A positive imbalance makes Vzz more positive, but uneven p orbitals, which aren't counted, often outweigh it.", "The gradient at Pt is what is left of large parts that cancel.", "The gradient at Au is less sure than the known error says. Those of linear gold(I) were 11 to 38% too small, and those of square-planar gold(III) up to 1.9 mm/s off, most of all where the measured one is near zero.", "At La1, La2, Pt, Al1, Al2, Al3 and Al4, a coarser mesh of k-points may change the gradient by up to a quarter, or by 0.04 × 10²¹ V/m² where it is small."]}, "run_times": {"this_property": ["r²SCAN single point with electric field gradients (10 atoms, 1,960 k-points): 3.0 min on 4 vCPUs (Intel Xeon).", "r²SCAN single point with electric field gradients on a coarser k-mesh as a check (10 atoms, 968 k-points): 74 s on 4 vCPUs (Intel Xeon).", "r²SCAN single point (10 atoms, 432 k-points): 21 s on 4 vCPUs (AMD EPYC).", "Together these used 18 vCPU-minutes."]}}